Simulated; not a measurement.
{"formula": "Cs2Ag2NpSe4", "space_group": "C2/m", "property": "magnetic ground state among collinear orders", "method": {"name": "r²SCAN+rVV10", "program": "dft", "known_error": "On compounds of Ce, Yb and the actinides in our tests, it told rightly whether a magnet has a net moment or is an antiferromagnet in 29 of 41, and gave moments to 30 of 43 that have no magnetic order."}, "notes": ["The moments are spins alone, and a site's is that within a sphere whose radius is about 0.4 of its atom's shortest bond.", "A label such as Se1 counts that element's sites, in the structure's order.", "The values with spin–orbit coupling rest on a further run, with no atom moved and the spins started along c. All the others leave it out. A small change in an actinide's spin doesn't show that the coupling matters little.", "A partly filled 5f shell has several states in r²SCAN, and a calculation can end in one that is up to 0.1 eV per atom above the lowest, with another gap and another ranking of the magnetic orders.", "The moments on neptunium are the spins alone, without the orbital moment, which opposes the spin and is usually as large or larger. The real moments on neptunium, and their order, may be quite different, or they may vanish.", "The fillings of the 5f orbitals in these states weren't compared, so some of the difference between them may not be a coupling of the spins.", "r²SCAN puts the filled 5f levels of neptunium too high and the empty ones too low, so the real gap may be much wider than r²SCAN's."], "caution": "Some of these results are doubtful; see the notes after them.", "values": {"magnetic_order": "antiferromagnetic", "kind_of_order_is_decided_in_this_method": true, "net_moment_μB_per_formula_unit": 0.0, "site_moments_μB": {"Np": [3.11, -3.11], "Se1": [0.05, -0.05]}, "with_spin_orbit": {"sizes_of_spin_moments_μB": {"Np": 2.93}}, "without_it_on_the_same_k_points": {"sizes_of_spin_moments_μB": {"Np": 3.11}}, "list_of_orders": [{"order": "the ground state's order (spins opposed in all of the Np–Np pairs at 4.27 Å, half at 8.03 Å and none at 8.44 Å)", "energy_meV_per_magnetic_atom": -96}, {"order": "spins opposed in all of the Np–Np pairs at 4.27 Å, half at 8.03 Å and all at 8.44 Å", "energy_meV_per_magnetic_atom": -95}, {"order": "spins opposed in none of the Np–Np pairs at 4.27 Å, none at 8.03 Å and all at 8.44 Å", "energy_meV_per_magnetic_atom": 0.0}, {"order": "parallel spins", "energy_meV_per_magnetic_atom": 0}]}, "structure": {"cell": {"a": 15.562, "b": 4.276, "c": 8.418, "beta": 108.74}, "sites": [["Cs", "4i", 0.1357, 0, 0.5681], ["Ag", "4i", 0.318, 0, 0.0189], ["Np", "2a", 0, 0, 0], ["Se", "4i", 0.1885, 0, 0.1784], ["Se", "4i", 0.487, 0, 0.223]], "relaxed_in": "r²SCAN+rVV10", "starting_structure": "a calculated one from the Alexandria database"}, "ground_state": {"method": "r²SCAN+rVV10", "program": "dft", "energy_above_hull_meV_per_atom": 0}, "notes_on_the_results": {"notes": ["By their coarse meshes of k-points, the list's energies can be several meV off.", "Spins are opposed in all of the Np–Np pairs at 4.28 Å. The spins form alternating (110) layers, 4.1 Å apart.", "This is the lowest state found from six collinear starts. The list's distances and energies, per Np, are from rougher runs with fewer k-points, on the structure relaxed from parallel spins. With the two compared states relaxed and with the full k-points, this state lies 99 meV per Np below parallel spins. The list leaves out further states, from 0.0 up."]}}